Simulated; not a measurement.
{"formula": "Sr2Rh4GaAs3", "space_group": "P-4m2", "property": "electric field gradients and quadrupole couplings", "method": {"name": "r²SCAN", "program": "dft", "known_error": "In our tests on 74 crystals, 83 quadrupole couplings of various elements lay typically 10% from the measured ones, and within 25% four times in five, though small ones can be far off."}, "notes": ["The gradients are for atoms at rest. Vzz is the tensor's principal value of largest size. A coupling is the size of eQVzz/h, for the isotope's tabulated quadrupole moment Q (Stone, IAEA, INDC(NDS)-0833, 2021). A site's number counts its element's sites in the structure's order."], "caution": "Some of these results are doubtful; see the notes after them.", "values": {"sites": {"Sr": {"Vzz_1e21_V_per_m2": 1.21, "asymmetry": 0.66, "isotope": "87Sr", "quadrupole_coupling_size_MHz": 8.95, "highest_NQR_line_MHz": 1.44}, "Rh1": {"Vzz_1e21_V_per_m2": -2.95, "asymmetry": 0.0}, "Rh2": {"Vzz_1e21_V_per_m2": -0.29, "asymmetry": 0.0}, "Rh3": {"Vzz_1e21_V_per_m2": 9.1, "asymmetry": 0.23}, "Ga": {"Vzz_1e21_V_per_m2": -3.71, "asymmetry": 0.0, "isotope": "69Ga", "quadrupole_coupling_size_MHz": 15.4, "highest_NQR_line_MHz": 7.68}, "As1": {"Vzz_1e21_V_per_m2": -7.39, "asymmetry": 0.0, "Vzz_axis": "along c", "isotope": "75As", "quadrupole_coupling_size_MHz": 55.5, "highest_NQR_line_MHz": 27.8}, "As2": {"Vzz_1e21_V_per_m2": -4.51, "asymmetry": 0.59, "Vzz_axis": "along c (towards a neighbouring Rh)", "isotope": "75As", "quadrupole_coupling_size_MHz": 33.9, "highest_NQR_line_MHz": 17.9}}}, "structure": {"cell": {"a": 4.252, "c": 10.264}, "sites": [["Sr", "2g", 0, 0.5, 0.2534], ["Rh", "1a", 0, 0, 0], ["Rh", "1b", 0.5, 0.5, 0], ["Rh", "2g", 0, 0.5, 0.6275], ["Ga", "1c", 0.5, 0.5, 0.5], ["As", "1d", 0, 0, 0.5], ["As", "2g", 0, 0.5, 0.8672]], "relaxed_in": "r²SCAN", "starting_structure": "a calculated one from the Alexandria database"}, "ground_state": {"method": "r²SCAN", "program": "dft", "energy_above_hull_meV_per_atom": 51, "magnetic_order": "none"}, "notes_on_the_results": {"notes": ["By Löwdin's projections, As1's p orbital along the axis of Vzz holds 1.25 electrons, and the two across it 1.11 each on average; As2's p orbital along the axis of Vzz holds 1.19 electrons, and the two across it 1.17 each on average. These counts move charge from anions to cations, so they compare only between sites with like neighbours, and to about 0.03 electron. In our tests an imbalance of under 0.2 electron followed the gradient poorly.", "At Sr, Rh1, Rh2, Rh3 and Ga, a coarser mesh of k-points may change the gradient by up to a quarter, or by 0.04 × 10²¹ V/m² where it is small."]}, "run_times": {"this_property": ["r²SCAN single point with electric field gradients (10 atoms, 2,250 k-points): 35 s on 16 vCPUs (Intel Xeon).", "r²SCAN single point with electric field gradients (10 atoms, 968 k-points): 94 s on 4 vCPUs (Intel Xeon).", "r²SCAN single point (10 atoms, 486 k-points): 68 s on 4 vCPUs (Intel Xeon).", "Together these used 20 vCPU-minutes."]}}